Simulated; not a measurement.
{"material": "Y₂Au on GaAs(110)", "family": "metallic compounds on III–V and II–VI semiconductors", "design": {"semiconductor": "GaAs", "face": "(110)", "contact": "Y2Au"}, "name": "Y₂Au on GaAs(110)", "semiconductor": "GaAs", "semiconductor_face": "(110)", "contact": "Y2Au", "contact_structure": "relaxed from COD 2018284", "contact_space_group": "Pnma", "spin": "none, so any magnetic order is left out", "terminating_element": null, "segregated_element": null, "method": "Periodic cells of alternating semiconductor and contact, each with two interfaces and its own orientation of the contact, which takes the strain. The learned potential PET-MAD chose each cell's endings and arrangement. Our DFT code then relaxed all but the semiconductor's middle in r²SCAN (PAW, 480 eV). A barrier joins r²SCAN's Fermi level to the bulk's HSE06 band edges through the electrostatic potential in that middle, with spin–orbit coupling in the valence edge. It and the interface energy are means of the cell's two interfaces. The interface energy is against the bulk semiconductor and the strained contact, whose strain energy is the learned potential's, at the chemical potentials given, which are in the middle of any range that is left free, and against the pure element for any added atoms. That with no reservoir has each cell at the potentials that favour it least, of those that the two crystals allow. A relaxation has settled once its forces are under 0.12 eV/Å and the next step promises under 0.03 eV, or once they are under 0.35 eV/Å and two steps have gained under 0.03 eV.", "check_against_measurements": {"summary": "This method failed its comparison with measurements on such contacts. Against 47 published barriers of cleanly laid contacts on III–V crystals, nearly all pure metals and two on an antimony-covered face, it was 0.30 eV off (root mean square), and 0.19 eV too low on average. The difference between two contacts on one crystal was 0.22 eV off, which is worse than the 0.17 eV of predicting none, though the difference between two semiconductors under one metal did beat that. These compounds, the ordered alloys and interface energies are unchecked. So these values are this method's, and aren't known to be a real contact's.", "properties": {}}, "notes": ["arsenic's chemical potential is against its layers as r²SCAN relaxed them, which lie much further apart than in grey arsenic", "every interface is clean and at 0 K; the search lets the outer 3 to 4 Å of each crystal mix, which for a reactive metal can take up most or all of the contact, as that may be only 11 Å thick", "the search is short and can miss the lowest arrangement, and the barriers have no image lowering or band bending", "the k-mesh is shifted to leave out the zone's centre, so states at a band's very edge aren't sampled; a negative barrier means that the Fermi level lies in the band, and its size is rough", "VASP supplied the band edges' small steps from the k-mesh to the true extrema, and the spin–orbit shift"], "caution": "Some of these results are doubtful; see the notes after them.", "electron_barrier_eV": 0.44, "hole_barrier_eV": 0.79, "hse06_band_gap_eV": 1.23, "interface_energy_J_per_m2": -1.25, "interface_energy_with_no_reservoir_J_per_m2": -0.78, "values_are": "means over the cells", "cells_without_a_result": 0, "barrier_standard_error_eV": 0.15, "barrier_standard_error_is": "from the difference between a cell's two interfaces", "chemical_potentials_against_the_elements_eV": {"Ga": -0.45, "As": -0.45, "Y": -0.55, "Au": -1.1}, "cells": [{"contact_face": "(001)", "contact_strains_percent": [-1.3, -2.8], "area_angstrom2": 68.2, "formula": "As42Au13Ga39Y29", "electron_barrier_eV": 0.41, "hole_barrier_eV": 0.82, "interface_energy_J_per_m2": -1.17, "rough_electron_barriers_at_the_semiconductors_upper_and_lower_faces_from_the_field_in_its_middle_eV": [0.31, 0.51], "depth_of_the_deepest_atom_whose_bonding_differs_from_the_bulks_angstrom": 4.0, "k_mesh": [4, 4, 1], "largest_force_eV_per_angstrom": 0.111, "relaxation_settled": true, "thickest_mixed_layer_angstrom": 5.3, "contact_atoms": 42, "contact_atoms_over_3.6_angstrom_from_the_semiconductors": 17, "structure_from_the_learned_potential": {"lattice_angstrom": [[4.01, 5.671, 0.0], [-8.019, 5.671, 0.0], [2.912, 1.582, 42.465]], "species": ["Au", "Au", "Au", "As", "Y", "Y", "Y", "As", "As", "Y", "Y", "Ga", "Y", "Ga", "Ga", "Au", "Y", "Ga", "As", "As", "As", "Y", "Ga", "As", "As", "Ga", "As", "Ga", "Ga", "Ga", "Ga", "Ga", "As", "As", "As", "Ga", "As", "Ga", "As", "Ga", "As", "Ga", "As", "Ga", "As", "Ga", "As", "Ga", "As", "Ga", "As", "Ga", "As", "Ga", "As", "Ga", "As", "Ga", "As", "Ga", "As", "Ga", "As", "Ga", "As", "Ga", "As", "Ga", "As", "Ga", "As", "Ga", "As", "Ga", "As", "Ga", "As", "As", "As", "As", "Ga", "Ga", "Ga", "Ga", "Ga", "As", "Ga", "As", "Y", "Y", "As", "As", "Y", "Ga", "Y", "Y", "As", "As", "Au", "Y", "Y", "Au", "Au", "Y", "Y", "Y", "Y", "Au", "Au", "Y", "Y", "Y", "Y", "Au", "Au", "Y", "Y", "Y", "Y", "Au", "Au", "Y", "Y"], "cartesian_positions_angstrom": [[-3.864, 7.66, -19.591], [0.438, 1.32, -17.986], [-3.278, 3.992, -17.905], [-5.938, 4.801, -17.581], [-0.363, 4.101, -17.78], [-4.201, 7.316, -16.752], [1.546, 6.893, -17.168], [-1.306, 6.664, -16.793], [2.279, 4.164, -16.632], [-0.635, 9.122, -15.249], [-3.63, 11.274, -15.2], [-1.264, 2.857, -15.181], [-1.835, 5.737, -14.173], [-3.29, 8.404, -14.128], [-4.847, 6.276, -14.013], [1.194, 6.596, -14.2], [1.68, 3.434, -13.919], [-6.974, 6.695, -12.511], [-3.934, 4.544, -12.285], [0.113, 5.036, -12.278], [-4.028, 10.095, -12.231], [-1.604, 2.766, -12.329], [-1.85, 8.588, -12.122], [-6.047, 7.062, -10.161], [-1.959, 7.21, -10.061], [-3.98, 5.754, -10.082], [2.093, 7.12, -9.893], [0.065, 5.822, -9.976], [-4.008, 11.284, -9.854], [-6.075, 8.481, -8.065], [-1.971, 8.523, -8.003], [-1.986, 2.874, -7.956], [-3.989, 4.293, -8.066], [-0.004, 4.286, -8.051], [-4.026, 9.819, -7.961], [-4.01, 5.671, -6.015], [-2.005, 7.088, -6.015], [0.0, 0.0, -6.015], [-6.015, 7.088, -6.015], [0.0, 5.671, -6.015], [-2.005, 1.418, -6.015], [-2.005, 8.506, -4.01], [-4.01, 4.253, -4.01], [2.005, 2.835, -4.01], [-4.01, 9.924, -4.01], [-2.005, 2.835, -4.01], [0.0, 4.253, -4.01], [-4.01, 5.671, -2.005], [-2.005, 7.088, -2.005], [0.0, 0.0, -2.005], [-6.015, 7.088, -2.005], [0.0, 5.671, -2.005], [-2.005, 1.418, -2.005], [-2.005, 8.506, 0.0], [-4.01, 4.253, 0.0], [2.005, 2.835, 0.0], [-4.01, 9.924, 0.0], [-2.005, 2.835, 0.0], [0.0, 4.253, 0.0], [-4.01, 5.671, 2.005], [-2.005, 7.088, 2.005], [0.0, 0.0, 2.005], [-6.015, 7.088, 2.005], [0.0, 5.671, 2.005], [-2.005, 1.418, 2.005], [-2.005, 8.506, 4.01], [-4.01, 4.253, 4.01], [2.005, 2.835, 4.01], [-4.01, 9.924, 4.01], [-2.005, 2.835, 4.01], [0.0, 4.253, 4.01], [-4.01, 5.671, 6.015], [-2.005, 7.088, 6.015], [0.0, 0.0, 6.015], [-6.015, 7.088, 6.015], [0.0, 5.671, 6.015], [-2.005, 1.418, 6.015], [-0.079, 4.123, 7.992], [-4.124, 10.09, 8.074], [-3.947, 4.297, 8.122], [-1.933, 8.514, 7.975], [-6.039, 8.51, 8.006], [-1.946, 2.556, 8.178], [2.476, 5.971, 9.582], [-3.958, 6.054, 9.959], [-1.586, 6.972, 10.004], [0.105, 4.937, 10.291], [-5.437, 8.0, 10.323], [-2.904, 9.498, 10.73], [0.989, 7.963, 11.167], [-0.296, 0.797, 11.724], [-4.448, 4.621, 11.943], [2.006, 4.51, 12.586], [-0.458, 3.189, 12.503], [-2.059, 5.933, 12.697], [-5.849, 6.827, 13.008], [-3.521, 8.49, 13.291], [0.483, 6.813, 13.69], [-2.004, 3.558, 14.582], [-1.017, 9.137, 14.58], [3.05, 6.501, 15.143], [0.915, 3.016, 15.249], [-3.547, 5.739, 15.673], [-0.419, 5.621, 16.022], [-4.33, 8.66, 15.962], [-6.252, 5.847, 17.171], [-2.503, 3.017, 17.427], [2.566, 5.829, 17.961], [-1.431, 8.7, 17.628], [0.91, 3.348, 18.259], [-2.972, 6.462, 18.373], [-3.911, 9.484, 19.509], [0.13, 6.495, 19.622], [-5.545, 7.122, 20.032], [-1.506, 4.194, 20.047], [-0.589, 1.306, 20.817], [-4.537, 4.294, 20.242], [1.379, 4.011, 21.9], [-2.575, 7.097, 22.109], [-3.719, 10.012, 22.264], [0.678, 6.902, 22.332], [-5.82, 6.288, 23.166], [-2.113, 3.779, 23.067]]}, "structure_relaxed_in_r2scan": {"lattice_angstrom": [[4.01, 5.671, 0.0], [-8.019, 5.671, 0.0], [2.928, 1.708, 42.514]], "species": ["Au", "Au", "Au", "As", "Y", "Y", "Y", "As", "As", "Y", "Y", "Ga", "Y", "Ga", "Ga", "Au", "Y", "Ga", "As", "As", "As", "Y", "Ga", "As", "As", "Ga", "As", "Ga", "Ga", "Ga", "Ga", "Ga", "As", "As", "As", "Ga", "As", "Ga", "As", "Ga", "As", "Ga", "As", "Ga", "As", "Ga", "As", "Ga", "As", "Ga", "As", "Ga", "As", "Ga", "As", "Ga", "As", "Ga", "As", "Ga", "As", "Ga", "As", "Ga", "As", "Ga", "As", "Ga", "As", "Ga", "As", "Ga", "As", "Ga", "As", "Ga", "As", "As", "As", "As", "Ga", "Ga", "Ga", "Ga", "Ga", "As", "Ga", "As", "Y", "Y", "As", "As", "Y", "Ga", "Y", "Y", "As", "As", "Au", "Y", "Y", "Au", "Au", "Y", "Y", "Y", "Y", "Au", "Au", "Y", "Y", "Y", "Y", "Au", "Au", "Y", "Y", "Y", "Y", "Au", "Au", "Y", "Y"], "cartesian_positions_angstrom": [[-3.824, 7.566, -19.567], [0.355, 1.334, -18.05], [-3.351, 3.898, -17.949], [-5.991, 4.866, -17.573], [-0.435, 4.13, -17.849], [-4.175, 7.221, -16.752], [1.55, 6.867, -17.127], [-1.3, 6.674, -16.784], [2.23, 4.047, -16.631], [-0.639, 9.128, -15.285], [-3.65, 11.252, -15.239], [-1.172, 2.828, -15.174], [-1.854, 5.689, -14.217], [-3.294, 8.362, -14.128], [-4.854, 6.242, -14.0], [1.206, 6.647, -14.182], [1.717, 3.45, -13.88], [-6.979, 6.718, -12.515], [-3.927, 4.55, -12.27], [0.109, 5.071, -12.293], [-4.034, 10.126, -12.186], [-1.577, 2.788, -12.301], [-1.889, 8.638, -12.1], [-6.042, 7.067, -10.123], [-1.973, 7.226, -10.05], [-3.981, 5.753, -10.074], [2.099, 7.12, -9.873], [0.054, 5.847, -9.986], [-4.001, 11.286, -9.855], [-6.071, 8.476, -8.066], [-1.971, 8.53, -8.001], [-1.982, 2.885, -7.952], [-3.984, 4.298, -8.051], [0.001, 4.299, -8.048], [-4.026, 9.829, -7.942], [-4.01, 5.671, -6.015], [-2.005, 7.088, -6.015], [0.0, 0.0, -6.015], [-6.015, 7.088, -6.015], [0.0, 5.671, -6.015], [-2.005, 1.418, -6.015], [-2.005, 8.506, -4.01], [-4.01, 4.253, -4.01], [2.005, 2.835, -4.01], [-4.01, 9.924, -4.01], [-2.005, 2.835, -4.01], [0.0, 4.253, -4.01], [-4.01, 5.671, -2.005], [-2.005, 7.088, -2.005], [0.0, 0.0, -2.005], [-6.015, 7.088, -2.005], [0.0, 5.671, -2.005], [-2.005, 1.418, -2.005], [-2.005, 8.506, 0.0], [-4.01, 4.253, 0.0], [2.005, 2.835, 0.0], [-4.01, 9.924, 0.0], [-2.005, 2.835, 0.0], [0.0, 4.253, 0.0], [-4.01, 5.671, 2.005], [-2.005, 7.088, 2.005], [0.0, 0.0, 2.005], [-6.015, 7.088, 2.005], [0.0, 5.671, 2.005], [-2.005, 1.418, 2.005], [-2.005, 8.506, 4.01], [-4.01, 4.253, 4.01], [2.005, 2.835, 4.01], [-4.01, 9.924, 4.01], [-2.005, 2.835, 4.01], [0.0, 4.253, 4.01], [-4.01, 5.671, 6.015], [-2.005, 7.088, 6.015], [0.0, 0.0, 6.015], [-6.015, 7.088, 6.015], [0.0, 5.671, 6.015], [-2.005, 1.418, 6.015], [-0.08, 4.139, 7.98], [-4.146, 10.106, 8.077], [-3.946, 4.32, 8.116], [-1.919, 8.508, 7.978], [-6.048, 8.53, 8.012], [-1.958, 2.592, 8.174], [2.456, 5.978, 9.562], [-3.996, 6.079, 9.954], [-1.595, 6.947, 9.974], [0.094, 4.952, 10.302], [-5.477, 8.003, 10.347], [-2.894, 9.495, 10.661], [0.956, 7.942, 11.167], [-0.331, 0.836, 11.745], [-4.467, 4.608, 11.918], [2.046, 4.444, 12.601], [-0.542, 3.243, 12.4], [-2.085, 5.962, 12.663], [-5.862, 6.76, 13.07], [-3.51, 8.474, 13.222], [0.458, 6.81, 13.699], [-1.974, 3.592, 14.573], [-0.991, 9.162, 14.602], [3.046, 6.562, 15.123], [0.972, 2.999, 15.271], [-3.528, 5.757, 15.692], [-0.418, 5.609, 16.025], [-4.274, 8.652, 15.904], [-6.243, 5.836, 17.154], [-2.529, 3.03, 17.436], [2.559, 5.835, 17.947], [-1.469, 8.678, 17.669], [0.885, 3.311, 18.259], [-2.995, 6.403, 18.414], [-3.946, 9.463, 19.458], [0.143, 6.466, 19.59], [-5.563, 7.127, 20.099], [-1.509, 4.15, 20.049], [-0.574, 1.292, 20.773], [-4.598, 4.259, 20.267], [1.428, 4.011, 21.912], [-2.562, 7.119, 22.14], [-3.666, 10.03, 22.205], [0.654, 6.882, 22.305], [-5.832, 6.299, 23.249], [-2.058, 3.72, 23.025]]}}, {"contact_face": "(011)", "contact_strains_percent": [-2.8, -3.9], "area_angstrom2": 68.2, "formula": "As41Au13Ga35Y30", "electron_barrier_eV": 0.47, "hole_barrier_eV": 0.76, "interface_energy_J_per_m2": -1.34, "rough_electron_barriers_at_the_semiconductors_upper_and_lower_faces_from_the_field_in_its_middle_eV": [0.76, 0.18], "k_mesh": [4, 4, 1], "largest_force_eV_per_angstrom": 0.088, "relaxation_settled": true, "thickest_mixed_layer_angstrom": 4.3, "contact_atoms": 43, "contact_atoms_over_3.6_angstrom_from_the_semiconductors": 18, "structure_from_the_learned_potential": {"lattice_angstrom": [[4.01, 5.671, 0.0], [-8.019, 5.671, 0.0], [-1.93, 4.671, 42.065]], "species": ["Au", "Au", "Y", "Y", "As", "Y", "Y", "Au", "Au", "As", "Y", "Y", "Ga", "As", "As", "Y", "Y", "As", "Ga", "As", "Ga", "As", "Ga", "Ga", "Ga", "Ga", "As", "As", "As", "Ga", "As", "Ga", "As", "Ga", "As", "Ga", "As", "Ga", "As", "Ga", "As", "Ga", "As", "Ga", "As", "Ga", "As", "Ga", "As", "Ga", "As", "Ga", "As", "Ga", "As", "Ga", "As", "Ga", "As", "Ga", "As", "Ga", "As", "Ga", "As", "Ga", "As", "Ga", "As", "Ga", "As", "As", "As", "As", "Ga", "Ga", "Ga", "Ga", "Ga", "As", "Ga", "As", "Y", "Ga", "As", "As", "Y", "Y", "Y", "As", "Y", "As", "As", "Y", "Y", "Au", "Au", "Au", "Au", "Y", "Y", "Au", "Y", "Y", "Y", "Y", "Y", "Y", "Y", "Au", "Au", "Au", "Au", "Y", "Y", "Y", "Y", "Y", "Y"], "cartesian_positions_angstrom": [[-2.458, 7.972, -17.306], [1.285, 4.766, -16.887], [-0.549, 2.555, -16.543], [-4.831, 4.251, -15.928], [-6.999, 6.189, -15.474], [-4.683, 9.617, -14.822], [-0.625, 6.156, -14.986], [-2.671, 2.736, -14.681], [-3.705, 6.677, -14.726], [-1.998, 8.583, -13.786], [-0.573, 2.274, -12.683], [-5.798, 5.576, -12.808], [-2.763, 4.799, -12.966], [3.389, 5.112, -12.277], [-0.235, 5.05, -12.375], [-0.094, 7.985, -11.853], [-3.795, 8.227, -11.68], [-6.067, 7.145, -10.273], [-3.926, 5.347, -10.319], [2.039, 7.278, -10.043], [-4.068, 11.379, -9.979], [-2.005, 7.039, -9.879], [0.063, 5.65, -9.962], [-6.006, 8.433, -8.076], [-2.04, 2.873, -7.973], [-1.986, 8.516, -7.954], [-4.019, 9.892, -8.038], [-4.028, 4.291, -8.064], [0.028, 4.203, -8.026], [-4.01, 5.671, -6.015], [-2.005, 7.088, -6.015], [0.0, 0.0, -6.015], [-6.015, 7.088, -6.015], [0.0, 5.671, -6.015], [-2.005, 1.418, -6.015], [-2.005, 8.506, -4.01], [-4.01, 4.253, -4.01], [2.005, 2.835, -4.01], [-4.01, 9.924, -4.01], [-2.005, 2.835, -4.01], [0.0, 4.253, -4.01], [-4.01, 5.671, -2.005], [-2.005, 7.088, -2.005], [0.0, 0.0, -2.005], [-6.015, 7.088, -2.005], [0.0, 5.671, -2.005], [-2.005, 1.418, -2.005], [-2.005, 8.506, 0.0], [-4.01, 4.253, 0.0], [2.005, 2.835, 0.0], [-4.01, 9.924, 0.0], [-2.005, 2.835, 0.0], [0.0, 4.253, 0.0], [-4.01, 5.671, 2.005], [-2.005, 7.088, 2.005], [0.0, 0.0, 2.005], [-6.015, 7.088, 2.005], [0.0, 5.671, 2.005], [-2.005, 1.418, 2.005], [-2.005, 8.506, 4.01], [-4.01, 4.253, 4.01], [2.005, 2.835, 4.01], [-4.01, 9.924, 4.01], [-2.005, 2.835, 4.01], [0.0, 4.253, 4.01], [-4.01, 5.671, 6.015], [-2.005, 7.088, 6.015], [0.0, 0.0, 6.015], [-6.015, 7.088, 6.015], [0.0, 5.671, 6.015], [-2.005, 1.418, 6.015], [-4.05, 9.927, 8.004], [-0.005, 4.202, 7.999], [-4.077, 4.376, 8.128], [-2.148, 2.856, 7.929], [-2.007, 8.52, 8.088], [-5.983, 8.355, 8.074], [-3.746, 11.334, 9.996], [0.978, 5.254, 9.976], [2.07, 7.399, 10.175], [-5.612, 7.071, 10.114], [-2.268, 7.44, 10.302], [-2.283, 4.677, 10.387], [2.129, 3.614, 11.282], [-4.02, 10.258, 12.505], [-0.104, 4.606, 12.424], [0.028, 1.731, 12.437], [-3.951, 7.412, 12.638], [-0.145, 7.469, 12.304], [-4.056, 4.601, 12.527], [-2.005, 10.292, 14.503], [-2.053, 1.743, 14.314], [-6.176, 7.434, 14.648], [-2.115, 4.532, 14.6], [1.932, 4.593, 14.483], [-1.896, 7.413, 14.899], [-0.394, 1.06, 16.421], [-3.196, 9.808, 17.118], [-1.789, 5.788, 17.554], [-3.545, 1.599, 16.63], [-4.232, 7.223, 16.625], [-4.283, 4.329, 17.133], [-0.98, 3.2, 18.318], [-1.795, 8.26, 19.141], [-5.714, 10.466, 18.259], [-2.671, 12.049, 18.874], [-3.558, 5.199, 19.976], [-0.066, 5.337, 21.036], [-4.8, 8.499, 21.026], [-6.666, 4.921, 21.308], [-2.953, 2.297, 20.28], [1.15, 3.613, 23.146], [-2.746, 6.531, 22.509], [-4.919, 2.966, 22.453], [-0.572, 1.469, 21.786], [-1.854, 4.061, 23.97], [-4.12, 9.873, 24.005], [0.85, 6.338, 24.52], [-5.453, 6.34, 23.74]]}, "structure_relaxed_in_r2scan": {"lattice_angstrom": [[4.01, 5.671, 0.0], [-8.019, 5.671, 0.0], [-2.113, 4.884, 41.637]], "species": ["Au", "Au", "Y", "Y", "As", "Y", "Y", "Au", "Au", "As", "Y", "Y", "Ga", "As", "As", "Y", "Y", "As", "Ga", "As", "Ga", "As", "Ga", "Ga", "Ga", "Ga", "As", "As", "As", "Ga", "As", "Ga", "As", "Ga", "As", "Ga", "As", "Ga", "As", "Ga", "As", "Ga", "As", "Ga", "As", "Ga", "As", "Ga", "As", "Ga", "As", "Ga", "As", "Ga", "As", "Ga", "As", "Ga", "As", "Ga", "As", "Ga", "As", "Ga", "As", "Ga", "As", "Ga", "As", "Ga", "As", "As", "As", "As", "Ga", "Ga", "Ga", "Ga", "Ga", "As", "Ga", "As", "Y", "Ga", "As", "As", "Y", "Y", "Y", "As", "Y", "As", "As", "Y", "Y", "Au", "Au", "Au", "Au", "Y", "Y", "Au", "Y", "Y", "Y", "Y", "Y", "Y", "Y", "Au", "Au", "Au", "Au", "Y", "Y", "Y", "Y", "Y", "Y"], "cartesian_positions_angstrom": [[-2.432, 7.859, -16.792], [1.441, 4.927, -16.797], [-0.348, 2.76, -16.504], [-4.71, 4.467, -16.062], [-6.848, 6.344, -15.524], [-4.445, 9.648, -14.914], [-0.713, 6.094, -14.963], [-2.65, 2.657, -14.922], [-3.711, 6.728, -14.365], [-1.848, 8.626, -13.837], [-0.628, 2.276, -12.672], [-5.786, 5.557, -12.772], [-2.696, 4.615, -13.001], [3.404, 5.084, -12.302], [-0.142, 4.997, -12.388], [-0.065, 7.909, -11.852], [-3.774, 8.206, -11.682], [-6.103, 7.203, -10.262], [-3.988, 5.293, -10.296], [2.029, 7.214, -9.994], [-4.047, 11.378, -10.001], [-2.0, 6.986, -9.9], [0.07, 5.575, -9.974], [-6.001, 8.44, -8.083], [-2.048, 2.876, -7.974], [-1.989, 8.486, -7.99], [-4.007, 9.895, -8.046], [-4.042, 4.283, -8.023], [0.022, 4.199, -7.994], [-4.01, 5.671, -6.015], [-2.005, 7.088, -6.015], [0.0, 0.0, -6.015], [-6.015, 7.088, -6.015], [0.0, 5.671, -6.015], [-2.005, 1.418, -6.015], [-2.005, 8.506, -4.01], [-4.01, 4.253, -4.01], [2.005, 2.835, -4.01], [-4.01, 9.924, -4.01], [-2.005, 2.835, -4.01], [0.0, 4.253, -4.01], [-4.01, 5.671, -2.005], [-2.005, 7.088, -2.005], [0.0, 0.0, -2.005], [-6.015, 7.088, -2.005], [0.0, 5.671, -2.005], [-2.005, 1.418, -2.005], [-2.005, 8.506, 0.0], [-4.01, 4.253, 0.0], [2.005, 2.835, 0.0], [-4.01, 9.924, 0.0], [-2.005, 2.835, 0.0], [0.0, 4.253, 0.0], [-4.01, 5.671, 2.005], [-2.005, 7.088, 2.005], [0.0, 0.0, 2.005], [-6.015, 7.088, 2.005], [0.0, 5.671, 2.005], [-2.005, 1.418, 2.005], [-2.005, 8.506, 4.01], [-4.01, 4.253, 4.01], [2.005, 2.835, 4.01], [-4.01, 9.924, 4.01], [-2.005, 2.835, 4.01], [0.0, 4.253, 4.01], [-4.01, 5.671, 6.015], [-2.005, 7.088, 6.015], [0.0, 0.0, 6.015], [-6.015, 7.088, 6.015], [0.0, 5.671, 6.015], [-2.005, 1.418, 6.015], [-4.07, 9.909, 8.018], [-0.035, 4.179, 7.962], [-4.089, 4.354, 8.113], [-2.162, 2.832, 7.932], [-2.023, 8.504, 8.094], [-6.018, 8.352, 8.1], [-3.78, 11.318, 10.024], [0.944, 5.162, 9.978], [2.095, 7.29, 10.155], [-5.684, 6.982, 10.136], [-2.189, 7.364, 10.263], [-2.303, 4.621, 10.409], [1.954, 3.49, 11.381], [-4.17, 10.147, 12.597], [-0.213, 4.488, 12.504], [-0.182, 1.617, 12.66], [-4.038, 7.298, 12.535], [-0.148, 7.359, 12.208], [-4.14, 4.51, 12.47], [-2.038, 10.029, 14.462], [-2.418, 1.543, 14.467], [-6.162, 7.186, 14.673], [-2.181, 4.402, 14.605], [1.783, 4.391, 14.749], [-1.193, 7.255, 15.061], [-0.383, 2.235, 16.082], [-4.806, 9.489, 17.678], [-1.393, 5.895, 17.616], [-3.014, 1.822, 17.318], [-3.795, 7.152, 16.219], [-4.356, 4.38, 16.85], [-0.056, 3.53, 18.585], [-2.136, 8.654, 18.789], [-5.357, 11.314, 19.824], [-2.774, 11.748, 17.591], [-3.507, 5.171, 19.481], [-0.476, 6.14, 20.715], [-5.077, 8.044, 20.481], [-6.609, 5.599, 20.678], [-2.606, 2.69, 20.506], [1.315, 4.38, 22.246], [-2.869, 7.043, 22.195], [-5.106, 3.579, 22.087], [-0.246, 2.117, 22.041], [-1.981, 4.51, 23.476], [-4.128, 10.182, 23.336], [0.786, 6.767, 23.935], [-5.408, 6.736, 23.713]]}}], "notes_on_the_results": {"notes": ["in cells 1 and 2 the two interfaces together are rich in the semiconductor's anions, as the search could choose among a face's endings and add atoms; a real contact with fewer to draw on could have another barrier", "at electron barriers under 0.23 eV the Fermi level is inside r²SCAN's own conduction band, whose electrons may hold the barrier up", "in all of its cells the two crystals have mixed, so the interface isn't abrupt: the barrier there is that of the mixed layer found, and not of the contact's own crystal and face, and the interface energy includes the heat of that reaction, as far as this thin cell and short search let it go", "the search could add or remove atoms at the chemical potentials given, as if from a reservoir, and the interface energy includes what that gained; had the two crystals been their only source, with pure elements left over, the same cells would give −0.78 J/m², or less if those elements reacted in turn", "the calculated gap is 0.2 to 0.4 eV narrower than the measured one"]}, "run_times": ["structure search with the learned potential PET-MAD, 2 runs (119 to 123 atoms): 335 to 693 s each on 16 vCPUs (AMD EPYC, Intel Xeon).", "r²SCAN relaxation in our DFT code, 2 runs (119 to 123 atoms): 139 to 552 s each on 16 vCPUs (AMD EPYC).", "r²SCAN single point in our DFT code (123 atoms): 1,704 s on 16 vCPUs (Intel Xeon).", "r²SCAN single point in our DFT code (119 atoms): 270 s on 16 vCPUs (AMD EPYC)."]}